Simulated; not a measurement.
{"formula": "Ag2WO4", "space_group": "Pnnm", "property": "the electronic and static permittivities, Born charges and optical vibrations at Γ", "method": {"name": "the dielectric response, starting from the crystal as relaxed in PBE", "program": "our DFT code", "run_in": "PBE", "as_run": ["Our DFT code calculated the response to a field and the vibrations at Γ by perturbation theory in PBE, for the relaxed crystal."], "by_quantity": ["birefringence: PBE, of the electrons alone, at long wavelengths; in size", "refractive index: PBE, of the electrons alone, at long wavelengths"], "in_general": "Perturbation theory gives the electronic permittivity and, except in most magnets, the Born charges. Where it can't take the ground state's functional, another stands in. Harmonic vibrations give the ions' part. Against measurements, r²SCAN's electronic permittivity was typically 5% off (HSE06's 2%), at worst 31% high or 66% low, and the top frequency 3%. Across 120 crystals, r²SCAN's static permittivity was typically 4% off below 20, and 21% above. Our DFT code gives the electrons' response and force constants. A repeat uses VASP. Our own scripts take slopes where runs give only forces or Berry phases, impose symmetry and sum rules, find the modes, and apply Gonze and Lee's formulas."}, "notes": ["Our DFT code calculated the response to a field and the vibrations at Γ by perturbation theory in PBE, for the relaxed crystal."], "caution": "Some of these results are doubtful; see the notes after them.", "values": {"electronic_permittivity": 5.58, "static_permittivity": null, "refractive_index": 2.362, "birefringence": 0.255, "lowest_optical_vibration_at_Γ_in_cm⁻¹": -10, "highest_vibration_at_Γ_without_the_longitudinal_shift_in_cm⁻¹": 856, "highest_vibration_at_Γ_with_the_longitudinal_shift_in_cm⁻¹": 859}, "structure": {"cell": {"a": 6.179, "b": 10.206, "c": 12.76}, "sites": [["Ag", "2a", 0, 0, 0], ["Ag", "2c", 0, 0.5, 0], ["Ag", "4e", 0, 0, 0.2829], ["Ag", "8h", 0.0131, 0.2454, 0.1435], ["W", "4f", 0, 0.5, 0.3606], ["W", "4g", 0.4831, 0.7257, 0], ["O", "4g", 0.2969, 0.3896, 0], ["O", "4g", 0.3391, 0.9158, 0], ["O", "8h", 0.1642, 0.6546, 0.3932], ["O", "8h", 0.1853, 0.1736, 0.3914], ["O", "8h", 0.1893, 0.426, 0.2722]], "relaxed_in": "PBE", "starting_structure": "a calculated one from the Materials Project"}, "notes_on_the_results": {"notes": ["Electronic permittivity ε∞, with the ions held: 6.33 along a, 5.29 along b and 5.11 along c, with a mean of 5.58. Well below the gap and above the vibrations, the mean gives a refractive index of 2.362, and the birefringence is 0.255.", "Born charges in e, as means over directions, with their range over an element's sites: Ag +1.33 to +1.44, W +5.59 to +5.61, O −2.34 to −1.95.", "The static permittivity is too unsure to count as a result. A polar vibration, at 7 cm⁻¹, is too near zero to tell whether the crystal would distort, since for such a vibration a real frequency under 20 cm⁻¹ can't be told from an imaginary one. As calculated, the static permittivity would be 12.7 along a, 40.9 along b and 28.7 along c, with a mean of 27.5.", "Optical vibrations at Γ, without the longitudinal shift, run from 10i to 856 cm⁻¹, and number 165. The lowest one's kinetic energy is 60% Ag, 24% O and 15% W, and the highest one's 96% O. With the field that a long polar wave brings, the highest frequency in any direction is 859 cm⁻¹.", "By site, the lowest vibration's kinetic energy is 50% Ag3 and 18% O5."], "on_the_method": {"caveats": ["The static permittivity is too unsure to count as a result. A polar vibration, at 7 cm⁻¹, is too near zero to tell whether the crystal would distort, since for such a vibration a real frequency under 20 cm⁻¹ can't be told from an imaginary one."]}}, "run_times": {"this_calculation": ["Our DFT code, PBE DFPT Γ-point phonons, permittivity and Born charges with their ground state (56 atoms, 24 k-points, 96-point k-mesh for the field's response in a reduced basis): 2.0 h on 16 vCPUs (AMD EPYC)."]}}